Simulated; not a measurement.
{"formula": "KLuW2O8", "space_group": "C2/c", "property": "the elastic constants, and the bulk, shear and Young's moduli, in a hybrid", "method": {"name": "small strains in a hybrid, starting from the crystal as relaxed in r²SCAN0", "program": "dft", "run_in": "r²SCAN0", "as_run": ["The DFT code strained the relaxed crystal in r²SCAN0. Its stresses are corrected for a coarse k-mesh by runs of r²SCAN."], "in_general": "The crystal is strained slightly along each independent direction, in the hybrid that relaxed it and its own magnetic order. Each cell's atoms are relaxed on a coarse k-mesh, and r²SCAN's change of stress on a fine one corrects for that, except in a magnetic or correlated insulator, or where a strain nearly closes r²SCAN's gap. The moduli are Hill's means at 0 K. The DFT code relaxes the crystal and each strained cell's atoms, and gives the stresses. Our own scripts combine them and fit the constants."}, "notes": ["The DFT code strained the relaxed crystal in r²SCAN0. Its stresses are corrected for a coarse k-mesh by runs of r²SCAN."], "caution": "Some of these results are doubtful; see the notes after them.", "structure": {"cell": {"a": 10.571, "b": 10.215, "c": 7.447, "beta": 130.8}, "sites": [["K", "4e", 0, 0.2013, 0.25], ["Lu", "4e", 0, 0.773, 0.25], ["W", "8f", 0.1975, 0.4994, 0.235], ["O", "8f", 0.0221, 0.391, 0.9675], ["O", "8f", 0.1267, 0.0842, 0.6896], ["O", "8f", 0.1914, 0.4246, 0.4437], ["O", "8f", 0.221, 0.1568, 0.1227]], "relaxed_in": "r²SCAN0", "starting_structure": "a measured one from the Crystallography Open Database"}, "values": {"bulk_modulus_in_GPa": 111, "shear_modulus_in_GPa": 40, "Young's_modulus_in_GPa": 107}, "notes_on_the_results": {"notes": ["Elastic constants in GPa (atoms relaxed under strains of about 1%, x along a and y in the plane of a and b): C₁₁ = 144, C₁₂ = 63.1, C₁₃ = 83.1, C₂₂ = 195, C₂₃ = 96.3, C₃₃ = 197, C₄₄ = 67.1, C₅₅ = 68.9, C₆₆ = 18.1, C₁₅ = −7.1, C₂₅ = 12.3, C₃₅ = 19.1, C₄₆ = −21.3.", "A polycrystal, by Hill's mean: bulk modulus 111 GPa, shear modulus 39.8 GPa, Young's modulus 107 GPa, Poisson's ratio 0.34. The crystal is so anisotropic that the mean is only a rough guide, since Reuss's and Voigt's bounds put the shear modulus between 29.2 and 50.4 GPa.", "Held at r²SCAN0's lattice and not its own, and with its atoms relaxed, r²SCAN gives a bulk modulus of 115 GPa and a shear modulus of 44.6 GPa."]}, "run_times": {"this_calculation": ["r²SCAN relaxation in a fixed cell for the elastic constants, 9 runs (24 atoms, 60 k-points): from 15 s to 41 s (both of those: 6 steps) on 16 vCPUs, summing to 4.2 min.", "r²SCAN0 relaxation in a fixed cell for the elastic constants, 8 runs (24 atoms, 12 k-points): from 26 s (4 steps) to 56 s (5 steps) on 16 vCPUs, summing to 5.1 min.", "r²SCAN single point for the elastic constants, 12 runs (24 atoms): from 5 s (12 k-points) to 15 s (60 k-points) on 4 vCPUs (AMD EPYC), summing to 1.8 min.", "r²SCAN single point for the elastic constants, 4 runs (24 atoms, 60 k-points): 7 to 22 s each on 16 vCPUs, summing to 53 s.", "Together these used 2.8 vCPU-hours."]}}